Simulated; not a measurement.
{"formula": "Ag2ZnBi", "space_group": "P4/mmm", "property": "orbital make-up of the electronic states", "method": {"name": "r²SCAN, with Löwdin's projections of the states", "program": "our DFT code", "known_error": "In our tests on 61 crystals, our DFT code and VASP agreed within 0.05 eV on a centre and 1 point on a share nine times in ten, but another choice of orbitals often changes a share by 10 to 60% of itself, and typically moves a centre by 0.1 eV, or by 0.3 for an early metal's d and 0.7 for a metal's p."}, "notes": ["Our DFT code projects the states on free atoms' orbitals, made orthogonal by Löwdin's method, and our own script averages over energy, so counts and shares are approximate.", "A shell's centre is the mean energy of the middle 80% of its filled states, over all its element's atoms, and its marks are the means around their 10% and 90% points. Its count includes its share of the bonds, so a formally empty shell has one too.", "In our tests against measurement (in arXiv:1505.05245 and arXiv:2007.11150), r²SCAN put the d states of Zn and Cd 1.6 to 3.2 eV too high.", "Energies are from the Fermi level, and states are counted down to −12 eV, or −17 for Zn 3d, Bi 6s and Bi 6p. A shell may have gaps between its marks, so its centre is a mean and needn't be a level. Weight in a distant band can pull a mark far out, and the centre too.", "Densities of states are of both spins, and are converged to about 5%, except beside narrow peaks and in dips. Those at the Fermi level are averaged over about 0.1 eV, so beside a steep edge they take in its tail.", "These states are calculated without spin–orbit coupling, which would split Bi 6p."], "caution": "Some of these results are doubtful; see the notes after them.", "values": {"filled_shells": {"Ag 4d": {"electrons_per_atom": 9.9, "centre_eV": -5.17, "lower_mark_eV": -6.2, "upper_mark_eV": -4.3}, "Zn 3d": {"electrons_per_atom": 10.0, "centre_eV": -7.79, "lower_mark_eV": -8.0, "upper_mark_eV": -7.1}, "Bi 6s": {"electrons_per_atom": 1.9, "centre_eV": -11.01, "lower_mark_eV": -12.9, "upper_mark_eV": -4.5}, "Bi 6p": {"electrons_per_atom": 3.4, "centre_eV": -3.27, "lower_mark_eV": -7.0, "upper_mark_eV": -0.7}}, "states_at_the_fermi_level_per_eV_per_atom": 0.28, "mean_states_per_eV_per_atom_in_ranges_from_the_fermi_level": {"−1.5 to 0 eV": 0.32, "−0.3 to 0 eV": 0.35, "0 to 0.3 eV": 0.26, "0 to 1.5 eV": 0.32}, "shares_at_the_fermi_level_percent": {"Bi 6p": 36, "Ag 4d": 6, "Bi 6s": 2, "the rest": 55}, "states_at_the_fermi_level_per_eV_per_atom_of_its_element": {"Ag 4d": 0.034, "Zn 3d": 0.003, "Bi 6s": 0.027, "Bi 6p": 0.41}}, "structure": {"cell": {"a": 3.28, "c": 7.485}, "sites": [["Ag", "2g", 0, 0, 0.1933], ["Zn", "1c", 0.5, 0.5, 0], ["Bi", "1d", 0.5, 0.5, 0.5]], "relaxed_in": "r²SCAN", "starting_structure": "a calculated one from the Alexandria database"}, "ground_state": {"method": "r²SCAN", "program": "our DFT code", "energy_above_hull_meV_per_atom": 140, "magnetic_order": "none"}, "notes_on_the_results": {"notes": ["Within 1.5 eV of the Fermi level the density of states, per eV and atom and averaged over about 0.1 eV, is highest (0.40) at +1.00 eV. Within 1.5 eV of the Fermi level it is lowest (0.21) at +0.40 eV.", "The rest of the states lies in shells that aren't named, such as most elements' outer s, or in no orbital, as between the atoms. At the Fermi level it is so large that the named shells are a poor description. Most metals' empty p shells aren't projected on, so their neighbours' counts and shares take in part of that weight."]}, "run_times": {"this_property": ["Our DFT code, r²SCAN single point with density of states (4 atoms, 605 k-points, 3,600-point k-mesh for the density of states): 34 s on 4 vCPUs (Intel Xeon)."]}}